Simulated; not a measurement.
{"formula": "Sr2Pd5Cu5", "space_group": "Pmmm", "property": "electric field gradients and quadrupole couplings", "method": {"name": "r²SCAN", "program": "our DFT code", "known_error": "In our tests on 74 crystals, 83 quadrupole couplings of various elements lay typically 10% from the measured ones, and within 25% four times in five, though small ones can be far off."}, "notes": ["The gradients are for atoms at rest. Vzz is the tensor's principal value of largest size. A coupling is the size of eQVzz/h, for the isotope's tabulated quadrupole moment Q (Stone, IAEA, INDC(NDS)-0833, 2021). A site's number counts its element's sites in the structure's order."], "caution": "Some of these results are doubtful; see the notes after them.", "values": {"sites": {"Sr1": {"Vzz_1e21_V_per_m2": 7.5, "asymmetry": 0.04, "isotope": "87Sr", "quadrupole_coupling_size_MHz": 55.3, "highest_NQR_line_MHz": 9.22}, "Sr2": {"Vzz_1e21_V_per_m2": 6.6, "asymmetry": 0.06, "isotope": "87Sr", "quadrupole_coupling_size_MHz": 48.7, "highest_NQR_line_MHz": 8.11}, "Pd1": {"Vzz_1e21_V_per_m2": 8.33, "asymmetry": 0.66, "isotope": "105Pd", "quadrupole_coupling_size_MHz": 133, "highest_NQR_line_MHz": 37.2}, "Pd2": {"Vzz_1e21_V_per_m2": -6.84, "asymmetry": 0.29, "isotope": "105Pd", "quadrupole_coupling_size_MHz": 109, "highest_NQR_line_MHz": 32.2}, "Pd3": {"Vzz_1e21_V_per_m2": -4.9, "asymmetry": 0.22, "isotope": "105Pd", "quadrupole_coupling_size_MHz": 78.2, "highest_NQR_line_MHz": 23.2}, "Cu1": {"Vzz_1e21_V_per_m2": 5.13, "asymmetry": 0.25, "Vzz_axis": "along b", "isotope": "63Cu", "quadrupole_coupling_size_MHz": 27.3, "highest_NQR_line_MHz": 13.8}, "Cu2": {"Vzz_1e21_V_per_m2": 4.71, "asymmetry": 0.33, "Vzz_axis": "at 58° to its shortest bond (to Cu)", "isotope": "63Cu", "quadrupole_coupling_size_MHz": 25.0, "highest_NQR_line_MHz": 12.7}}}, "structure": {"cell": {"a": 4.268, "b": 5.177, "c": 9.243}, "sites": [["Sr", "1a", 0, 0, 0], ["Sr", "1g", 0, 0.5, 0.5], ["Pd", "1d", 0.5, 0, 0.5], ["Pd", "2q", 0, 0, 0.3188], ["Pd", "2r", 0, 0.5, 0.1649], ["Cu", "1f", 0.5, 0.5, 0], ["Cu", "4v", 0.5, 0.2515, 0.2452]], "relaxed_in": "r²SCAN", "starting_structure": "a calculated one from the Alexandria database"}, "ground_state": {"method": "r²SCAN", "program": "our DFT code", "energy_above_hull_meV_per_atom": 33, "magnetic_order": "none"}, "notes_on_the_results": {"notes": ["By Löwdin's projections, Cu1's d orbitals hold 9.78 electrons, and dxy + dx²−y² − (dxz + dyz)/2 − dz² is −0.03, with z along the axis of Vzz; Cu2's d orbitals hold 9.77 electrons, and dxy + dx²−y² − (dxz + dyz)/2 − dz² is −0.03, with z along the axis of Vzz. These counts move charge from anions to cations, so they compare only between sites with like neighbours, and to about 0.03 electron. A positive imbalance makes Vzz more positive, but uneven p orbitals, which aren't counted, often outweigh it.", "The gradient at Pd1, Pd2 and Pd3 is what is left of large parts that cancel. In our repeats of gradients over 0.3 × 10²¹ V/m² that passed our other checks, our DFT code's and VASP's sizes differed by over a quarter at 3 of 36 sites of Pd and 12 of 55 of Pt.", "At Sr1, Sr2, Pd1, Pd2 and Pd3, a coarser mesh of k-points may change the gradient by up to a quarter, or by 0.04 × 10²¹ V/m² where it is small.", "The remaining notes are on the crystal's structure and ground state.", "The crystal lies 33 meV per atom above another structure of this formula, one built by analogy with a form of Eu₂Ni₅Cu₅, in space group Pmmm too but with its atoms arranged differently."]}, "run_times": {"this_property": ["Our DFT code, r²SCAN single point with electric field gradients (12 atoms, 880 k-points): 19 s on 16 vCPUs (AMD EPYC).", "Our DFT code, r²SCAN single point with electric field gradients (12 atoms, 432 k-points): 77 s on 4 vCPUs (Intel Xeon).", "Our DFT code, r²SCAN single point (12 atoms, 432 k-points): 2.5 min on 4 vCPUs (Intel Xeon).", "Together these used 20 vCPU-minutes."]}}